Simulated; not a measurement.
{"formula": "K2S", "space_group": "Fm-3m", "property": "relaxed structure and ground state", "method": {"name": "r²SCANh", "program": "dft", "in_general": "The crystal is relaxed with density functional theory in a plane-wave PAW code, using r²SCANh, a hybrid of r²SCAN with a tenth of exact exchange, with spin. DFT starts from a learned potential's guess (PET-MAD or PET-OMat) where that lies near the starting structure, and from the starting structure too where the guess goes far. A few collinear magnetic orders are tried wherever a moment survives, and the relaxation keeps the starting symmetry unless such an order lowers it. All this is at 0 K, for perfectly ordered crystals, without zero-point energy, spin–orbit coupling, a Hubbard U or long-range dispersion forces. Here r²SCAN relaxes each crystal first and searches its magnetic orders. r²SCANh then relaxes it again on a coarser k-mesh, and its energy is corrected to the usual mesh by the change that r²SCAN shows between the two. That leaves an error of about 2 meV per atom in an insulator, and up to 20 in a metal. Where both functionals give a crystal no moments and a gap of over 0.15 eV, and r²SCAN shows that the coarser mesh displaces its structure, that is corrected in the same way."}, "values": {"volume_Å3_per_atom": 33.85, "density_g_per_cm3": 1.8, "formation_energy_eV_per_atom": -1.273, "band_gap_eV": 3.31, "least_direct_gap_eV": 3.5, "magnetic_order": "none"}, "structure": {"cell": {"a": 7.406}, "sites": [["K", "8c", 0.25, 0.25, 0.25], ["S", "4a", 0, 0, 0]], "relaxed_in": "r²SCANh", "starting_structure": "a measured one from the Crystallography Open Database", "before_relaxation": {"space_group": "Fm-3m", "cell": {"a": 7.391}, "sites": [["K", "8c", 0.25, 0.25, 0.25], ["S", "4a", 0, 0, 0]]}}, "measured": ["Measured at an unlisted temperature: a = 7.391 Å (Zintl et al., Zeitschrift für Elektrochemie und angewandte physikalische Chemie 40, 588, 1934; COD 1011375). Cells that old were often given in kX units, and so may be 0.2% too short. The relaxed volume is 0.6% larger."], "notes_on_the_results": {"notes": ["Relaxed K₂S: space group Fm-3m, 3 atoms in the primitive cell, 33.85 Å³ per atom, 1.80 g/cm³", "Neighbours: K has 4 S at 3.21 Å [KS₄ tetrahedron]. S has 8 K at 3.21 Å [SK₈ cube]. The shortest K–K distance is 3.70 Å.", "Formation energy: −1.273 eV per atom, from bcc K (space group Im-3m) and orthorhombic S₈ (space group Fddd).", "Magnetism: no moments.", "r²SCAN had relaxed the crystal to 33.85 Å³ per atom.", "Band gap (r²SCANh): 3.31 eV, indirect, from X to Γ. The least direct gap is 3.50 eV, at Γ. On this structure r²SCAN's gap is 2.75 eV, and its least direct gap is 2.95 eV."]}, "run_times": {"this_calculation": ["r²SCAN single point, 3 runs (3 atoms): from 1 s (7×7×7 k-mesh) to 3 s (5×5×5 k-mesh, spin-polarised) on 4 vCPUs (AMD EPYC), summing to 5 s.", "r²SCAN relaxation (3 atoms, 5×5×5 k-mesh, 4 steps): 3 s on 4 vCPUs (AMD EPYC).", "r²SCANh relaxation (3 atoms, 4×4×4 k-mesh, 2 steps): 8 s on 16 vCPUs (AMD EPYC).", "r²SCAN single point with band energies, 2 runs (3 atoms, 5×5×5 k-mesh): 1 s (bands at 30 k-points) and 1 s (bands at 5 k-points) on 4 vCPUs (AMD EPYC).", "r²SCANh single point with band energies (3 atoms, 5×5×5 k-mesh, bands at 1 k-point): 7 s on 16 vCPUs (AMD EPYC).", "Together these used 4.7 vCPU-minutes."]}}